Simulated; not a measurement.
{"material": "amorphous SiO₂/largely crystalline HfO₂ with an oxide layer of 50% Nb and 50% Y", "family": "dipole layers between amorphous silica and largely crystalline hafnia", "design": {"dopant": "Nb", "codopant": "Y", "share": 50}, "added_cations_1e14_per_cm2": {"Nb": 3.63, "Y": 3.63}, "method": "Learned potentials made this structure. NEP89 quenched the two films, and PET-MAD relaxed them, and then, with every mass set to 25 u, melted the middle of the stack at 5000 K, held it at 3200 K for 4.5 ps, cooled it to 1400 K in 9 ps and then to 100 K, and relaxed it. r²SCAN at 500 eV (PAW, Γ point, dipole correction) then relaxed it for up to 12 steps, towards 0.12 eV/Å. Atoms tagged 0 stayed where the potentials put them, and those tagged 2 moved as one body. The undoped stacks' and crystalline oxides' values were calculated beforehand in the DFT code, with the same PAW files. A threshold shift is the vacuum step of a blank, which is the same stack with a layer of HfO₂, less this stack's.", "check_against_measurements": "This method missed its check: for six elements, differences between mean shifts were 0.32 V off, where 0.25 was allowed and predicting no change gives 0.44. That supports a large change's direction, and not its size. The other quantities are unchecked. No measured shift was compared for Nb. Measured with Y alone, in other stacks: −0.14 V for 0.1 nm of its oxide, and −0.22 V for 0.7 nm (Zheng et al., IEEE Transactions on Electron Devices, 2022).", "limits": "There is no silicon channel, gate metal or fixed charge, and the layer was put at the interface by hand. The potentials have no explicit long-range electrostatics. PET-MAD's energies favour large dipoles more than r²SCAN's do, so it probably exaggerates differences between layers. The slab's free faces can set its gap. The melt's height is fixed by an assumed volume for each oxide, which the added thickness mostly repeats.", "note": "This is one small glass. Its step scatters from glass to glass by 0.6 to 1.2 V, depending on the layer, so only the mean of many is a prediction. A state's shares are as the DFT code divides it among the atoms, and another division would give other shares.", "zero_of_the_shifts": "The blank only adds HfO₂ to HfO₂, which should shift nothing, yet its vacuum step lies 0.26 ± 0.05 V from that of the stack with no layer, for an unknown cause. So the zero of these shifts is unsure by about that much, and those from the blank were mostly more negative than the measured ones. This layer's mean shift is negative from the blank and positive from the stack with no layer, so the calculation doesn't show which way it moves a threshold.", "threshold_shift_of_all_cells_V": {"mean": -0.158, "standard_error": 0.061, "cells": 126, "mean_from_the_stack_with_no_layer": 0.104}, "r2SCAN": {"vacuum_step_hafnia_less_silica_eV": -1.631, "slab_gap_eV": 3.604, "highest_filled_state_shares": {"Si": 0.04, "O": 0.95, "Hf": 0.0, "Nb": 0.0, "Y": 0.01}, "lowest_empty_state_shares": {"Si": 0.01, "O": 0.32, "Hf": 0.0, "Nb": 0.65, "Y": 0.01}, "threshold_shift_V": 0.212, "largest_force_left_eV_per_angstrom": 0.873, "dopants": {"Nb": {"effective_coordination_number": 3.95, "oxygen_bond_angstrom": 1.862, "share_of_its_oxygens_on_Si": 0.35, "share_of_its_oxygens_on_Hf": 0.29}, "Y": {"effective_coordination_number": 4.8, "oxygen_bond_angstrom": 2.209, "share_of_its_oxygens_on_Si": 0.4, "share_of_its_oxygens_on_Hf": 0.35}}, "Si_O_Si_bridges": 41, "oxygens_on_one_Si": 14, "O_O_bonds": 0}, "structure_from_the_learned_potentials": {"cell_angstrom": [10.5, 10.5, 30.0], "elements": "Si O O Si Si Si Si O O Si Si O Si O O O O O O Si O O Si O O O O Si O Si O Si O O O O O O Si O O O Si O Si O Si Si O Si O Si Si O O Si O O O O O O O Si O Si O O O O O O O O O Hf Hf Hf O O O Hf O Hf O Hf O Hf Hf Hf O O O Hf O O Hf Hf O O Hf Hf O O O Hf O O Hf O O Hf O O O O O Hf Hf O O Hf O O Hf O O Hf Hf O O O O O O O O O O O Hf O O O O O Nb Y O O Nb O Y O O O O O O Y Nb O Y Nb O O O O", "tags": "000110000011010101110110011001011111011101001111100011011110010010101010121212222212222122112112112121211122111211212122112212222111211211211122111111111111111111111111", "positions_angstrom": [[0.76, 0.581, 6.081], [4.452, 4.374, 8.247], [8.65, 3.185, 6.97], [0.924, 5.855, 12.774], [9.593, 4.626, 10.745], [4.683, 7.5, 6.78], [5.706, 1.906, 6.173], [0.191, 9.733, 6.788], [2.17, 0.05, 5.428], [8.631, 1.666, 6.381], [2.83, 7.985, 12.055], [3.506, 7.985, 10.606], [9.533, 9.768, 7.93], [7.45, 5.184, 20.646], [4.379, 6.017, 6.167], [8.128, 5.077, 11.323], [1.183, 1.844, 7.006], [10.156, 3.257, 11.367], [10.305, 9.443, 14.626], [6.993, 8.561, 12.799], [5.341, 3.475, 5.909], [5.711, 10.475, 9.801], [6.854, 6.094, 10.842], [3.704, 10.429, 7.683], [3.813, 7.754, 8.136], [7.08, 1.918, 11.177], [8.64, 7.424, 15.388], [9.352, 4.511, 7.574], [2.787, 3.875, 6.27], [1.352, 3.916, 16.703], [4.206, 8.718, 5.79], [9.518, 8.057, 14.23], [9.997, 9.974, 9.45], [4.052, 8.444, 12.978], [6.248, 8.45, 14.245], [4.73, 1.433, 11.953], [7.197, 1.58, 5.63], [5.672, 5.088, 10.958], [3.28, 4.293, 9.363], [6.646, 7.3, 11.891], [8.646, 0.603, 7.623], [3.708, 3.599, 10.771], [1.56, 3.396, 7.217], [2.054, 3.38, 8.763], [2.78, 7.348, 9.301], [0.174, 6.894, 13.838], [4.646, 8.332, 14.459], [3.454, 2.033, 11.089], [1.27, 7.824, 9.202], [7.62, 7.162, 7.929], [9.89, 1.242, 5.388], [4.726, 0.668, 8.713], [6.105, 0.681, 11.229], [0.035, 5.892, 11.353], [8.622, 8.436, 7.926], [0.759, 2.837, 12.464], [7.28, 6.813, 9.466], [3.548, 1.288, 9.678], [6.633, 9.981, 12.168], [9.582, 4.357, 9.17], [0.354, 4.46, 6.938], [2.057, 2.04, 11.898], [4.675, 0.869, 5.454], [4.265, 4.461, 6.622], [8.437, 4.732, 16.456], [3.661, 10.243, 6.058], [2.717, 5.755, 9.587], [8.454, 5.859, 7.345], [8.65, 8.45, 12.895], [5.608, 1.663, 7.79], [0.096, 1.729, 13.428], [6.298, 7.531, 7.042], [2.391, 1.463, 20.112], [6.539, 1.547, 24.61], [7.537, 8.504, 20.666], [5.101, 1.546, 23.084], [3.617, 3.233, 20.491], [10.356, 5.042, 23.08], [6.213, 10.295, 22.797], [8.984, 5.04, 24.548], [3.687, 6.802, 22.605], [10.351, 1.546, 23.081], [7.523, 6.856, 18.482], [5.098, 8.548, 23.09], [3.685, 10.299, 22.602], [7.686, 10.295, 24.182], [8.945, 3.286, 22.597], [3.489, 6.813, 20.458], [7.689, 6.794, 24.182], [7.69, 3.291, 24.18], [4.796, 10.153, 19.06], [4.888, 6.848, 19.035], [3.728, 8.551, 24.562], [0.82, 8.396, 19.037], [10.044, 5.053, 20.97], [8.939, 6.796, 22.598], [3.575, 10.282, 20.602], [8.699, 10.286, 20.367], [1.287, 8.546, 24.609], [5.628, 8.909, 17.091], [2.436, 6.796, 24.187], [8.523, 3.349, 20.48], [6.222, 3.294, 22.789], [0.134, 7.997, 17.091], [2.007, 6.684, 19.041], [0.789, 5.018, 19.303], [0.973, 3.294, 22.789], [6.545, 5.042, 24.61], [9.107, 6.498, 17.101], [10.358, 10.352, 18.908], [4.735, 3.456, 18.92], [2.438, 3.294, 24.183], [0.523, 2.851, 15.823], [9.969, 3.304, 19.063], [0.965, 6.796, 22.796], [4.831, 8.523, 20.964], [0.963, 10.297, 22.796], [8.633, 6.814, 20.546], [2.434, 10.297, 24.186], [8.98, 8.546, 24.553], [10.167, 1.529, 20.932], [6.189, 8.54, 19.075], [3.729, 1.546, 24.558], [3.694, 3.292, 22.601], [6.017, 5.051, 19.074], [6.214, 6.797, 22.799], [1.292, 5.043, 24.609], [10.35, 8.547, 23.082], [5.105, 5.043, 23.086], [9.975, 6.656, 19.037], [2.312, 8.734, 20.457], [4.102, 6.968, 15.175], [8.936, 10.297, 22.595], [4.806, 5.061, 20.913], [4.795, 1.551, 20.984], [6.54, 8.545, 24.612], [10.096, 8.519, 20.821], [8.994, 1.28, 16.113], [1.287, 1.549, 24.611], [7.642, 1.536, 20.525], [0.639, 1.661, 19.203], [7.328, 3.51, 18.834], [3.733, 5.045, 24.554], [8.979, 1.541, 24.555], [7.762, 3.211, 14.014], [2.396, 6.456, 12.556], [4.429, 5.113, 15.587], [1.604, 8.65, 15.734], [3.768, 9.465, 15.23], [5.584, 5.13, 16.96], [8.022, 3.024, 15.799], [1.065, 4.29, 13.208], [6.166, 1.64, 18.635], [7.457, 10.156, 18.772], [1.493, 8.862, 12.139], [1.768, 3.306, 18.182], [0.46, 5.216, 17.13], [2.702, 4.405, 15.938], [2.291, 4.765, 20.593], [10.462, 8.439, 10.707], [0.065, 1.018, 15.177], [5.126, 4.338, 14.129], [6.304, 3.535, 12.353], [4.114, 9.997, 17.122], [6.529, 2.392, 16.49], [4.349, 1.248, 17.136], [1.504, 0.346, 16.032], [2.467, 9.177, 17.761]]}, "structure_after_r2SCAN": {"cell_angstrom": [10.5, 10.5, 30.0], "elements": "Si O O Si Si Si Si O O Si Si O Si O O O O O O Si O O Si O O O O Si O Si O Si O O O O O O Si O O O Si O Si O Si Si O Si O Si Si O O Si O O O O O O O Si O Si O O O O O O O O O Hf Hf Hf O O O Hf O Hf O Hf O Hf Hf Hf O O O Hf O O Hf Hf O O Hf Hf O O O Hf O O Hf O O Hf O O O O O Hf Hf O O Hf O O Hf O O Hf Hf O O O O O O O O O O O Hf O O O O O Nb Y O O Nb O Y O O O O O O Y Nb O Y Nb O O O O", "tags": "000110000011010101110110011001011111011101001111100011011110010010101010121212222212222122112112112121211122111211212122112212222111211211211122111111111111111111111111", "positions_angstrom": [[0.76, 0.581, 6.081], [4.452, 4.374, 8.247], [8.65, 3.185, 6.97], [0.972, 5.832, 12.77], [9.694, 4.565, 10.736], [4.683, 7.5, 6.78], [5.706, 1.906, 6.173], [0.191, 9.733, 6.788], [2.17, 0.05, 5.428], [8.631, 1.666, 6.381], [2.851, 7.979, 12.109], [3.602, 7.981, 10.682], [9.533, 9.768, 7.93], [8.056, 5.077, 20.979], [4.379, 6.017, 6.167], [8.222, 5.025, 11.261], [1.183, 1.844, 7.006], [10.227, 3.201, 11.396], [10.945, 9.376, 14.795], [7.385, 8.698, 12.816], [5.341, 3.475, 5.909], [5.764, 10.552, 9.818], [7.095, 6.245, 10.959], [3.704, 10.429, 7.683], [3.813, 7.754, 8.136], [7.052, 2.03, 11.301], [9.227, 7.608, 15.794], [9.352, 4.511, 7.574], [2.787, 3.875, 6.27], [1.627, 3.735, 16.809], [4.206, 8.718, 5.79], [9.895, 8.136, 14.464], [10.016, 9.954, 9.441], [3.944, 8.437, 13.2], [6.437, 8.22, 14.019], [4.721, 1.304, 11.974], [7.197, 1.58, 5.63], [5.889, 5.55, 11.651], [3.295, 4.281, 9.368], [7.658, 7.575, 11.685], [8.646, 0.603, 7.623], [3.898, 3.605, 10.727], [1.56, 3.396, 7.217], [2.054, 3.38, 8.763], [2.858, 7.351, 9.369], [0.144, 6.835, 13.768], [4.884, 8.056, 14.432], [3.568, 2.049, 11.091], [1.347, 7.826, 9.268], [7.62, 7.162, 7.929], [9.89, 1.242, 5.388], [4.726, 0.668, 8.713], [6.146, 0.731, 11.274], [0.13, 5.821, 11.324], [8.622, 8.436, 7.926], [0.859, 2.839, 12.495], [7.138, 6.686, 9.408], [3.565, 1.309, 9.667], [6.804, 10.027, 12.164], [9.582, 4.357, 9.17], [0.354, 4.46, 6.938], [2.168, 2.131, 11.874], [4.675, 0.869, 5.454], [4.265, 4.461, 6.622], [8.994, 4.925, 16.552], [3.661, 10.243, 6.058], [2.784, 5.754, 9.648], [8.454, 5.859, 7.345], [8.905, 8.858, 13.379], [5.608, 1.663, 7.79], [0.337, 1.716, 13.526], [6.298, 7.531, 7.042], [3.218, 1.246, 20.3], [7.246, 1.398, 24.968], [8.307, 8.394, 21.025], [5.808, 1.396, 23.442], [4.417, 2.999, 20.844], [11.063, 4.892, 23.438], [6.92, 10.145, 23.155], [9.691, 4.891, 24.906], [4.394, 6.652, 22.963], [11.058, 1.396, 23.439], [8.243, 6.748, 18.823], [5.806, 8.398, 23.448], [4.392, 10.15, 22.96], [8.393, 10.145, 24.54], [9.652, 3.136, 22.955], [4.313, 6.814, 20.822], [8.396, 6.644, 24.54], [8.397, 3.141, 24.538], [5.608, 10.036, 19.31], [5.663, 6.774, 19.396], [4.435, 8.402, 24.92], [1.579, 8.232, 19.446], [10.701, 4.937, 21.294], [9.646, 6.646, 22.956], [4.402, 10.174, 20.902], [9.495, 10.175, 20.714], [1.994, 8.397, 24.967], [6.468, 8.586, 17.398], [3.143, 6.646, 24.545], [9.166, 3.253, 20.825], [6.929, 3.145, 23.147], [0.906, 7.896, 17.463], [2.724, 6.436, 19.604], [1.387, 4.8, 19.555], [1.68, 3.144, 23.147], [7.252, 4.892, 24.968], [9.777, 6.525, 17.407], [11.145, 10.198, 19.283], [5.539, 3.163, 19.236], [3.145, 3.144, 24.541], [0.47, 2.936, 15.962], [10.616, 3.112, 19.45], [1.672, 6.646, 23.154], [5.613, 8.424, 21.314], [1.67, 10.147, 23.154], [9.332, 6.642, 20.893], [3.141, 10.147, 24.544], [9.687, 8.396, 24.91], [10.927, 1.334, 21.298], [7.02, 8.428, 19.42], [4.436, 1.397, 24.916], [4.401, 3.143, 22.959], [6.63, 4.879, 19.296], [6.921, 6.647, 23.157], [2.0, 4.894, 24.967], [11.057, 8.397, 23.44], [5.812, 4.894, 23.443], [10.678, 6.56, 19.372], [3.108, 8.628, 20.776], [4.548, 6.594, 15.043], [9.643, 10.147, 22.953], [5.349, 4.918, 21.18], [5.551, 1.341, 21.387], [7.247, 8.395, 24.97], [10.865, 8.372, 21.195], [9.255, 1.052, 15.955], [1.994, 1.4, 24.969], [8.382, 1.41, 20.753], [1.412, 1.522, 19.533], [8.072, 3.481, 19.101], [4.44, 4.895, 24.912], [9.686, 1.391, 24.913], [8.349, 3.539, 14.074], [2.432, 6.444, 12.553], [4.733, 4.841, 15.781], [2.182, 8.913, 16.178], [4.356, 9.097, 15.56], [5.745, 4.991, 17.276], [8.778, 3.219, 15.813], [1.132, 4.284, 13.236], [7.085, 1.532, 18.666], [8.303, 9.995, 19.05], [1.506, 8.84, 12.083], [2.166, 2.956, 18.13], [0.976, 5.104, 17.439], [2.951, 4.161, 15.95], [2.719, 3.943, 20.68], [10.459, 8.407, 10.694], [0.373, 0.883, 15.229], [5.522, 3.9, 14.486], [6.679, 3.702, 12.601], [5.024, 9.704, 17.371], [7.362, 2.634, 16.683], [5.51, 0.869, 17.094], [1.779, 0.542, 16.367], [3.243, 9.179, 18.09]]}, "run_times": ["melt and quench of 2 cells with the learned potential PET-MAD, 64 runs (168 atoms): 2,430 to 6,181 s each on 4 vCPUs (AMD EPYC, Intel Xeon).", "r²SCAN relaxation, 128 runs (168 atoms): 105 to 1,023 s each on 16 vCPUs (AMD EPYC, Intel Xeon).", "HSE06 single point, 4 runs (168 atoms): 433 to 1,474 s each on 16 vCPUs (AMD EPYC, Intel Xeon)."]}